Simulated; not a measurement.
{"formula": "ZnSe", "space_group": "F-43m", "property": "the elastic constants, and the bulk, shear and Young's moduli, in a hybrid", "method": {"name": "small strains in a hybrid, starting from the crystal as relaxed in PBE0", "program": "dft", "run_in": "PBE0", "as_run": ["The DFT code strained the relaxed crystal in PBE0. Its stresses are corrected for a coarse k-mesh by runs of r²SCAN."], "in_general": "The crystal is strained slightly along each independent direction, in the hybrid that relaxed it and its own magnetic order. Each cell's atoms are relaxed on a coarse k-mesh, and r²SCAN's change of stress on a fine one corrects for that, except in a magnetic or correlated insulator, or where a strain nearly closes r²SCAN's gap. The moduli are Hill's means at 0 K. The DFT code relaxes the crystal and each strained cell's atoms, and gives the stresses. Our own scripts combine them and fit the constants."}, "notes": ["The DFT code strained the relaxed crystal in PBE0. Its stresses are corrected for a coarse k-mesh by runs of r²SCAN."], "structure": {"cell": {"a": 5.697}, "sites": [["Zn", "4a", 0, 0, 0], ["Se", "4c", 0.25, 0.25, 0.25]], "relaxed_in": "PBE0", "starting_structure": "a measured one from the Crystallography Open Database"}, "values": {"bulk_modulus_in_GPa": 63, "shear_modulus_in_GPa": 30, "Young's_modulus_in_GPa": 77}, "notes_on_the_results": {"notes": ["Elastic constants in GPa (atoms relaxed under strains of about 1%): C₁₁ = 87.6, C₁₂ = 50.4, C₄₄ = 40.4.", "A polycrystal, by Hill's mean: bulk modulus 62.8 GPa, shear modulus 29.6 GPa, Young's modulus 76.8 GPa, Poisson's ratio 0.30.", "Held at the hybrid's lattice and not its own, and with its atoms relaxed, r²SCAN gives a bulk modulus of 60.6 GPa and a shear modulus of 29.9 GPa."]}, "run_times": {"this_calculation": ["r²SCAN relaxation in a fixed cell for the elastic constants, 3 runs (2 atoms, 7×7×7 k-mesh): from 2 s (1 step) to 6 s (3 steps) on 4 vCPUs (AMD EPYC), summing to 14 s.", "PBE0 relaxation in a fixed cell for the elastic constants, 2 runs (2 atoms, 5×5×5 k-mesh, 2 steps): 11 to 12 s each on 16 vCPUs (AMD EPYC).", "r²SCAN single point for the elastic constants, 4 runs (2 atoms): from 1 s (5×5×5 k-mesh) to 2 s (7×7×7 k-mesh) on 4 vCPUs (AMD EPYC), summing to 6 s.", "Together these used 7.5 vCPU-minutes."]}}